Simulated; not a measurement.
{"material": "amorphous SiO₂/largely crystalline HfO₂ with an oxide layer of Sc, at 3.6×10¹⁴ cations/cm²", "family": "thinner and thicker dipole layers between amorphous silica and largely crystalline hafnia", "design": {"dopant": "Sc", "codopant": null, "share": 50, "cations": 4}, "added_cations_1e14_per_cm2": {"Sc": 3.63}, "method": "Learned potentials made this structure. NEP89 quenched the two films, and PET-MAD relaxed them, and then, with every mass set to 25 u, melted the middle of the stack at 5000 K, held it at 3200 K for 4.5 ps, cooled it to 1400 K in 9 ps and then to 100 K, and relaxed it. r²SCAN at 500 eV (PAW, Γ point, dipole correction) then relaxed it for up to 12 steps, towards 0.12 eV/Å. Atoms tagged 0 stayed where the potentials put them, and those tagged 2 moved as one body. The undoped stacks' and crystalline oxides' values were calculated beforehand in the DFT code, with the same PAW files. A threshold shift is the vacuum step of a blank, which is the same stack with a layer of HfO₂, less this stack's. The blank's layer has as many cations as this one. What HSE06 adds to the blank is taken from a blank with eight. No cell was tested for whether bonds still join the silica to the hafnia.", "check_against_measurements": "At this dose the method failed its check. With La, Al and Y, mean shifts from the blank were 0.165 V off, where predicting no shift gives 0.166, though the three came out in the measured order. From the stack with no layer, which wasn't the check's zero, they were 0.05 V off. The measured values were interpolated or scaled from other doses, and the other elements and quantities are unchecked at this one. Measured with Sc alone, in other stacks: −0.05 V for a whole film of its oxide, with fixed charge taken out (Adachi et al., ECS Transactions 11(4), 157, 2007).", "limits": "There is no silicon channel, gate metal or fixed charge, and the layer was put at the interface by hand. The potentials have no explicit long-range electrostatics. PET-MAD's energies favour large dipoles more than r²SCAN's do, so it probably exaggerates differences between layers. The slab's free faces can set its gap. The melt's height is fixed by an assumed volume for each oxide, which the added thickness mostly repeats.", "note": "This is one small glass. Its step scatters from glass to glass by 0.6 to 1.2 V, depending on the layer, so only the mean of many is a prediction. A state's shares are as the DFT code divides it among the atoms, and another division would give other shares.", "zero_of_the_shifts": "The blank only adds HfO₂ to HfO₂, which should shift nothing, yet its vacuum step lies 0.21 ± 0.05 V from that of the stack with no layer, for an unknown cause. So the zero of these shifts is unsure by about that much, and those from the blank were mostly more negative than the measured ones. This layer's mean shift is negative from the blank and positive from the stack with no layer, so the calculation doesn't show which way it moves a threshold.", "threshold_shift_of_all_cells_V": {"mean": -0.007, "standard_error": 0.067, "cells": 128, "mean_from_the_stack_with_no_layer": 0.206}, "r2SCAN": {"vacuum_step_hafnia_less_silica_eV": -1.735, "slab_gap_eV": 3.161, "highest_filled_state_shares": {"Si": 0.03, "O": 0.95, "Hf": 0.0, "Sc": 0.02}, "lowest_empty_state_shares": {"Si": 0.0, "O": 0.44, "Hf": 0.56, "Sc": 0.0}, "threshold_shift_V": -0.434, "largest_force_left_eV_per_angstrom": 0.082, "dopants": {"Sc": {"effective_coordination_number": 4.83, "oxygen_bond_angstrom": 2.064, "share_of_its_oxygens_on_Si": 0.5, "share_of_its_oxygens_on_Hf": 0.56}}, "Si_O_Si_bridges": 42, "oxygens_on_one_Si": 12, "O_O_bonds": 0}, "structure_from_the_learned_potentials": {"cell_angstrom": [10.5, 10.5, 28.0], "elements": "Si Si O O Si O Si O Si Si O O O O O O Si O O Si O O Si O O O O O Si O O O O Si O O Si Si O O Si O Si Si O O Si Si O O O O O O Si O O O O O O O Si O O Si O Si Si O O Si O O O O O O Hf O Hf O O O Hf O O O O O O O Hf O O Hf O O O Hf O Hf Hf Hf Hf O Hf O Hf Hf O Hf O O O O O Hf O O Hf Hf O O Hf Hf O O O O O O O O O Hf Hf O O O Hf O Hf Hf O O Sc O O O O Sc Sc Sc", "tags": "0101000011100001110111100100111111100110000111000101011000111001111011102221111221112111112212221111212212212112212121122121211112111222112111121111111111", "positions_angstrom": [[4.026, 0.804, 6.15], [6.628, 2.154, 12.805], [7.85, 9.579, 5.304], [5.766, 7.754, 13.876], [6.425, 9.243, 6.062], [7.815, 1.216, 8.518], [9.622, 6.257, 5.979], [5.628, 2.714, 8.797], [2.136, 9.197, 12.383], [4.052, 3.242, 8.914], [0.209, 4.427, 14.214], [0.784, 2.546, 5.459], [5.471, 4.987, 5.51], [0.204, 5.222, 5.279], [9.85, 6.064, 7.598], [3.654, 9.147, 12.945], [7.29, 2.613, 9.139], [1.667, 9.639, 9.203], [6.724, 6.075, 7.571], [8.822, 7.447, 11.151], [8.446, 2.447, 10.326], [8.099, 6.68, 9.898], [9.736, 3.346, 10.724], [9.876, 7.841, 5.632], [8.093, 5.905, 5.47], [0.462, 2.32, 11.046], [2.8, 4.302, 5.398], [1.184, 4.244, 7.472], [4.3, 8.374, 14.182], [5.961, 5.429, 10.182], [1.315, 6.66, 9.049], [2.749, 2.14, 8.981], [6.254, 3.173, 11.577], [7.138, 5.611, 9.074], [10.179, 8.072, 10.507], [3.598, 0.368, 7.683], [8.024, 10.09, 8.427], [1.199, 8.115, 9.862], [1.027, 8.831, 13.485], [4.524, 2.376, 5.994], [1.084, 0.961, 5.762], [5.212, 10.276, 5.678], [9.383, 9.387, 5.874], [8.28, 10.277, 11.517], [1.68, 4.913, 16.453], [4.929, 5.062, 12.7], [1.238, 4.073, 5.86], [2.177, 0.593, 8.472], [4.113, 4.438, 7.651], [3.943, 3.923, 10.393], [6.049, 7.687, 5.663], [2.158, 8.124, 11.162], [2.629, 0.649, 5.281], [8.18, 9.797, 9.969], [5.236, 4.437, 11.258], [6.734, 9.429, 7.664], [9.28, 9.691, 7.479], [1.032, 0.646, 7.35], [7.74, 4.133, 8.716], [7.191, 0.778, 12.125], [10.376, 4.414, 9.681], [10.432, 10.447, 5.181], [4.257, 4.004, 6.093], [4.278, 9.358, 15.459], [8.869, 6.652, 12.577], [0.536, 1.171, 12.177], [0.386, 2.746, 16.147], [0.467, 5.274, 8.492], [0.933, 3.067, 14.633], [0.46, 1.815, 13.658], [9.741, 0.21, 11.978], [6.55, 6.152, 5.977], [5.49, 9.789, 22.008], [7.956, 8.37, 20.665], [2.941, 9.912, 22.121], [1.142, 0.233, 15.968], [2.561, 3.109, 14.475], [0.121, 1.036, 20.088], [2.86, 9.868, 16.837], [10.464, 9.94, 22.164], [9.792, 1.366, 21.811], [9.304, 7.423, 15.382], [0.199, 8.236, 20.075], [6.794, 10.055, 18.4], [9.559, 4.703, 21.678], [1.51, 6.469, 18.36], [6.264, 1.194, 16.249], [9.544, 6.548, 18.011], [8.751, 1.504, 16.903], [0.199, 4.844, 19.992], [3.052, 6.57, 22.048], [7.98, 4.518, 20.494], [5.137, 1.445, 18.069], [0.556, 3.029, 21.957], [8.425, 6.395, 22.139], [6.712, 9.974, 20.438], [3.492, 6.972, 14.573], [3.602, 1.293, 16.596], [5.37, 5.04, 20.021], [2.701, 6.553, 16.43], [5.52, 1.314, 20.202], [5.446, 8.297, 17.909], [4.195, 8.252, 21.559], [1.885, 3.025, 20.432], [7.737, 10.208, 16.484], [2.708, 8.279, 20.145], [1.597, 9.976, 20.514], [8.793, 4.456, 16.714], [4.247, 1.066, 21.812], [0.213, 1.196, 17.46], [3.529, 7.986, 17.603], [9.617, 8.045, 21.716], [0.365, 6.455, 22.02], [5.498, 8.19, 19.922], [2.786, 4.817, 20.204], [8.456, 9.778, 14.669], [5.773, 1.756, 22.819], [5.3, 4.585, 18.056], [1.423, 9.991, 18.419], [8.643, 2.975, 22.52], [6.921, 6.344, 20.621], [0.248, 4.622, 17.731], [8.031, 0.885, 21.09], [0.954, 2.865, 18.533], [4.315, 4.953, 21.713], [8.071, 6.467, 16.668], [7.302, 5.802, 14.834], [4.337, 10.116, 18.281], [1.386, 8.196, 16.292], [3.471, 3.03, 21.882], [1.852, 0.253, 11.937], [6.651, 3.124, 17.987], [4.652, 5.926, 16.682], [5.544, 6.782, 21.995], [2.725, 1.161, 20.29], [1.678, 6.48, 20.45], [7.501, 2.944, 16.105], [9.543, 9.611, 17.288], [6.003, 4.308, 22.499], [4.074, 3.118, 18.402], [4.235, 2.331, 15.028], [7.594, 2.85, 13.997], [0.256, 8.145, 17.998], [6.832, 2.823, 21.58], [6.908, 8.266, 16.437], [9.176, 4.15, 11.948], [10.483, 9.204, 15.032], [5.238, 1.704, 13.494], [5.486, 3.759, 15.665], [6.715, 6.44, 18.355], [8.011, 8.715, 12.003], [5.281, 5.716, 14.495], [8.953, 4.89, 13.628], [7.802, 7.91, 13.969]]}, "structure_after_r2SCAN": {"cell_angstrom": [10.5, 10.5, 28.0], "elements": "Si Si O O Si O Si O Si Si O O O O O O Si O O Si O O Si O O O O O Si O O O O Si O O Si Si O O Si O Si Si O O Si Si O O O O O O Si O O O O O O O Si O O Si O Si Si O O Si O O O O O O Hf O Hf O O O Hf O O O O O O O Hf O O Hf O O O Hf O Hf Hf Hf Hf O Hf O Hf Hf O Hf O O O O O Hf O O Hf Hf O O Hf Hf O O O O O O O O O Hf Hf O O O Hf O Hf Hf O O Sc O O O O Sc Sc Sc", "tags": "0101000011100001110111100100111111100110000111000101011000111001111011102221111221112111112212221111212212212112212121122121211112111222112111121111111111", "positions_angstrom": [[4.026, 0.804, 6.15], [6.692, 2.068, 12.775], [7.85, 9.579, 5.304], [5.842, 7.613, 13.852], [6.425, 9.243, 6.062], [7.815, 1.216, 8.518], [9.622, 6.257, 5.979], [5.628, 2.714, 8.797], [2.222, 9.125, 12.331], [4.054, 3.238, 8.909], [0.312, 4.285, 14.203], [0.784, 2.546, 5.459], [5.471, 4.987, 5.51], [0.204, 5.222, 5.279], [9.85, 6.064, 7.598], [3.743, 9.017, 12.885], [7.298, 2.614, 9.127], [1.658, 9.637, 9.196], [6.724, 6.075, 7.571], [8.876, 7.374, 11.138], [8.484, 2.452, 10.291], [8.134, 6.634, 9.89], [9.793, 3.296, 10.707], [9.876, 7.841, 5.632], [8.093, 5.905, 5.47], [0.51, 2.248, 11.021], [2.8, 4.302, 5.398], [1.184, 4.244, 7.472], [4.37, 8.231, 14.128], [6.018, 5.36, 10.199], [1.335, 6.649, 9.014], [2.748, 2.139, 8.979], [6.294, 3.072, 11.541], [7.158, 5.584, 9.058], [10.222, 8.026, 10.506], [3.598, 0.368, 7.683], [8.024, 10.09, 8.427], [1.226, 8.099, 9.825], [1.138, 8.742, 13.452], [4.524, 2.376, 5.994], [1.084, 0.961, 5.762], [5.212, 10.276, 5.678], [9.383, 9.387, 5.874], [8.357, 10.193, 11.505], [1.714, 4.771, 16.418], [4.994, 4.927, 12.718], [1.238, 4.073, 5.86], [2.177, 0.593, 8.472], [4.113, 4.438, 7.651], [3.964, 3.89, 10.403], [6.049, 7.687, 5.663], [2.218, 8.076, 11.097], [2.629, 0.649, 5.281], [8.213, 9.761, 9.958], [5.284, 4.352, 11.251], [6.734, 9.429, 7.664], [9.28, 9.691, 7.479], [1.032, 0.646, 7.35], [7.757, 4.115, 8.663], [7.292, 0.705, 12.123], [10.41, 4.41, 9.698], [10.432, 10.447, 5.181], [4.257, 4.004, 6.093], [4.33, 9.23, 15.395], [8.938, 6.567, 12.559], [0.609, 1.088, 12.142], [0.449, 2.579, 16.137], [0.467, 5.274, 8.492], [1.02, 2.922, 14.632], [0.549, 1.684, 13.641], [9.83, 0.11, 11.943], [6.55, 6.152, 5.977], [5.591, 9.586, 21.989], [8.057, 8.166, 20.646], [3.041, 9.709, 22.102], [1.243, 0.075, 15.966], [2.655, 2.94, 14.522], [0.215, 0.85, 20.068], [2.969, 9.701, 16.822], [10.564, 9.737, 22.145], [9.893, 1.163, 21.792], [9.407, 7.266, 15.359], [0.291, 8.028, 20.059], [6.897, 9.856, 18.383], [9.66, 4.5, 21.66], [1.625, 6.305, 18.339], [6.367, 1.004, 16.219], [9.635, 6.373, 17.994], [8.844, 1.326, 16.898], [0.291, 4.662, 19.971], [3.152, 6.367, 22.03], [8.081, 4.315, 20.476], [5.247, 1.255, 18.056], [0.656, 2.826, 21.939], [8.526, 6.192, 22.12], [6.812, 9.771, 20.419], [3.571, 6.836, 14.544], [3.713, 1.126, 16.606], [5.482, 4.83, 20.002], [2.776, 6.388, 16.393], [5.62, 1.11, 20.184], [5.548, 8.113, 17.901], [4.296, 8.049, 21.541], [1.986, 2.822, 20.413], [7.843, 10.03, 16.478], [2.809, 8.076, 20.126], [1.697, 9.772, 20.496], [8.874, 4.288, 16.674], [4.348, 0.863, 21.793], [0.304, 1.02, 17.451], [3.644, 7.814, 17.551], [9.718, 7.842, 21.697], [0.466, 6.252, 22.001], [5.589, 7.994, 19.908], [2.886, 4.614, 20.186], [8.56, 9.628, 14.664], [5.873, 1.553, 22.801], [5.395, 4.38, 18.026], [1.526, 9.792, 18.408], [8.743, 2.772, 22.501], [7.022, 6.141, 20.603], [0.32, 4.435, 17.705], [8.132, 0.682, 21.071], [1.058, 2.687, 18.518], [4.415, 4.75, 21.695], [8.175, 6.31, 16.637], [7.383, 5.669, 14.818], [4.444, 9.923, 18.276], [1.479, 8.033, 16.267], [3.572, 2.827, 21.864], [1.939, 0.184, 11.9], [6.75, 2.925, 17.959], [4.679, 5.695, 16.654], [5.644, 6.579, 21.977], [2.826, 0.958, 20.272], [1.779, 6.276, 20.432], [7.611, 2.756, 16.078], [9.648, 9.434, 17.273], [6.104, 4.105, 22.481], [4.185, 2.922, 18.432], [4.341, 2.159, 15.03], [7.654, 2.744, 13.97], [0.363, 7.958, 17.979], [6.933, 2.62, 21.562], [6.998, 8.091, 16.409], [9.249, 4.057, 11.966], [10.591, 9.052, 15.015], [5.309, 1.59, 13.461], [5.587, 3.579, 15.683], [6.794, 6.249, 18.315], [8.073, 8.638, 11.991], [5.364, 5.572, 14.497], [9.064, 4.804, 13.63], [7.87, 7.791, 13.956]]}, "run_times": ["melt and quench of 2 cells with the learned potential PET-MAD, 64 runs (154 atoms): 1,883 to 4,346 s each on 4 vCPUs (AMD EPYC, Intel Xeon).", "r²SCAN relaxation, 128 runs (154 atoms): 101 to 874 s each on 16 vCPUs (AMD EPYC, Intel Xeon).", "HSE06 single point, 4 runs (154 atoms): 328 to 434 s each on 16 vCPUs (AMD EPYC)."]}